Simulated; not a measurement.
{"formula": "ZrAu3Al2", "space_group": "P6_3/mmc", "property": "relaxed structure and formation energy", "method": {"name": "r²SCAN", "program": "our DFT code", "known_error": "On alloys and other crystals with few anions or none in our tests, it missed measured formation enthalpies by 0.05 eV per atom and volumes by 1.5% on average. Its competing phases and elements may have used any of our builds. Put on one zero, their energies agreed within 0.13 meV per atom in nine of ten, but about one magnetic run in fifty ended in another state."}, "notes": ["A learned potential took the relaxation's first steps, and DFT finished it. No distortion of lower symmetry was looked for, except any that an order of spins or orbitals brings, so the crystal may be unstable against one.", "The values with spin–orbit coupling rest on a further run, with no atom moved. All the others leave it out. In our tests on six compounds, our DFT code and VASP differed by 0.01 eV per atom on average in the coupling's effect on the formation energy.", "The hull is built from a list of measured and predicted phases of these elements, in the same method. Most of those were relaxed by a learned potential and then loosely by DFT, which in a few left the potential's cell as it was.", "In our tests the cohesive energies of 22 transition metals missed by 0.4 eV per atom on average, and a compound carries its elements' errors in proportion.", "The states at the Fermi level are averaged over about 0.1 eV.", "A label such as Au1 counts that element's sites, in the structure's order.", "The formation energy is relative to ω-Zr (lower in r²SCAN than its usual form), fcc Au and fcc Al.", "Our list of phases has no other structure of this formula, so none was compared."], "values": {"formation_energy_eV_per_atom": -0.517, "energy_above_hull_meV_per_atom": 49, "cohesive_energy_eV_per_atom": 4.37, "band_gap_eV": 0.0, "states_at_fermi_level_per_eV_per_atom": 0.44, "unenhanced_sommerfeld_coefficient_mJ_per_K2_per_mol_of_atoms": 1.03, "density_g_per_cm3": 11.61, "volume_Å3_per_atom": 17.54, "magnetic_order": "none", "formation_energy_with_spin_orbit_eV_per_atom": -0.549, "band_gap_with_spin_orbit_eV": 0.0, "states_at_fermi_level_with_spin_orbit_per_eV_per_atom": 0.44, "dimensions_of_bonding": 3, "is_polar": false, "nearest_neighbours_Å": {"Au–Al": 2.61, "Zr–Au": 2.93}, "neighbours": {"Zr": "8 Au (6 at 2.93 and 2 at 3.11 Å) and 6 Al at 3.23 Å", "Au1": "6 Al at 2.79 Å, 6 Au at 3.05 Å and 2 Zr at 3.11 Å", "Au2": "4 Al (3 at 2.61 and 1 at 2.80 Å), 4 Au (1 at 2.87 and 3 at 3.05 Å) and 3 Zr at 2.93 Å", "Al": "7 Au (3 at 2.61, 3 at 2.79 and 1 at 2.80 Å) and 3 Zr at 3.23 Å"}, "shortest_distances_of_other_pairs_Å": {"Al–Al": 3.4}, "lowest_mixture_of_other_formulas": [{"formula": "Zr6Au16Al7", "space_group": "Fm-3m", "share_of_atoms": 0.763, "formation_energy_eV_per_atom": -0.586, "structure_is_by_analogy": true}, {"formula": "AuAl2", "space_group": "Fm-3m", "share_of_atoms": 0.21, "formation_energy_eV_per_atom": -0.483, "structure_is_from": "the Materials Project"}, {"formula": "ZrAuAl", "space_group": "Pnma", "share_of_atoms": 0.026, "formation_energy_eV_per_atom": -0.689, "structure_is_from": "Alexandria"}], "energy_above_that_mixture_meV_per_atom": 49}, "structure": {"cell": {"a": 4.422, "c": 12.433}, "sites": [["Zr", "2b", 0, 0, 0.25], ["Au", "2a", 0, 0, 0], ["Au", "4f", "1/3", "2/3", 0.1344], ["Al", "4f", "1/3", "2/3", 0.5905]], "relaxed_in": "r²SCAN", "before_relaxation": {"source": "a calculated one from the Alexandria database", "space_group": "P6_3/mmc", "cell": {"a": 4.462, "c": 12.477}, "sites": [["Zr", "2b", 0, 0, 0.25], ["Au", "2a", 0, 0, 0], ["Au", "4f", "1/3", "2/3", 0.1329], ["Al", "4f", "1/3", "2/3", 0.5948]]}}, "notes_on_the_results": {"notes": ["No lower state came from starting with parallel or opposed spins."]}, "run_times": {"relaxation_and_ground_state": ["The learned potential PET-MAD, first guess at the structure, which DFT may not use (12 atoms): 17 s on 4 vCPUs (AMD EPYC).", "Our DFT code, r²SCAN single point, 8 runs (12 atoms): from 8 s (256 k-points, light settings) to 16 s (192 k-points, spin-polarised, light settings) on 4 vCPUs (AMD EPYC), summing to 93 s.", "Our DFT code, r²SCAN single point, 3 runs (24 atoms, spin-polarised, light settings): from 14 s to 19 s (both of those: 96 k-points) on 16 vCPUs (AMD EPYC), summing to 51 s.", "Our DFT code, r²SCAN relaxation (12 atoms, 243 k-points, 5 steps): 7 s on 16 vCPUs (AMD EPYC).", "Our DFT code, r²SCAN single point with band energies (12 atoms, 324 k-points, bands at 120 k-points): 12 s on 16 vCPUs (AMD EPYC).", "Our DFT code, r²SCAN single point with density of states (12 atoms, 147 k-points, 1,176-point k-mesh for the density of states): 9 s on 16 vCPUs (AMD EPYC).", "Our DFT code, r²SCAN+SOC single point with density of states (12 atoms, 147 k-points, 1,176-point k-mesh for the density of states): 20 s on 16 vCPUs (AMD EPYC).", "Together these used 34 vCPU-minutes."]}}